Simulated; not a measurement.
{"formula": "Ni6GaGe", "space_group": "P4/mmm", "property": "electric field gradients and quadrupole couplings", "method": {"name": "r²SCAN", "program": "our DFT code", "known_error": "In our tests on 74 crystals, none a known magnet or with a U, 83 quadrupole couplings lay typically 10% from the measured ones, but small ones can be far off, and in four salts with nearly degenerate d orbitals Fe's Mössbauer splittings were mostly 1.6 to 3 times too large."}, "notes": ["The gradients are for atoms at rest. Vzz is the tensor's principal value of largest size. A coupling is the size of eQVzz/h, for the isotope's tabulated quadrupole moment Q (Stone, IAEA, INDC(NDS)-0833, 2021). A site's number counts its element's sites in the structure's order.", "The gradients are those of the magnetic state, whose order, uneven filling of the orbitals or slight distortion can give a site a gradient or an asymmetry that the structure's symmetry forbids. Where it makes a site's atoms differ, the largest is given. An NQR line leaves out the hyperfine field of that order, which would split it."], "caution": "Some of these results are doubtful; see the notes after them.", "structure": {"cell": {"a": 5, "c": 3.536}, "sites": [["Ni", "2e", 0, 0.5, 0.5], ["Ni", "4j", 0.2505, 0.2505, 0], ["Ga", "1b", 0, 0, 0.5], ["Ge", "1d", 0.5, 0.5, 0.5]], "relaxed_in": "r²SCAN", "starting_structure": "a calculated one from the Alexandria database"}, "values": {"sites": {"Ni1": {"Vzz_1e21_V_per_m2": -3.05, "asymmetry": 0.68, "isotope": "61Ni", "quadrupole_coupling_size_MHz": 12.0, "highest_NQR_line_MHz": 6.43}, "Ni2": {"Vzz_1e21_V_per_m2": -3.03, "asymmetry": 0.01, "isotope": "61Ni", "quadrupole_coupling_size_MHz": 11.9, "highest_NQR_line_MHz": 5.93}, "Ga": {"Vzz_1e21_V_per_m2": -0.01}, "Ge": {"Vzz_1e21_V_per_m2": -0.18, "asymmetry": 0.0, "isotope": "73Ge", "quadrupole_coupling_size_MHz": 0.837, "highest_NQR_line_MHz": 0.139}}}, "ground_state": {"method": "r²SCAN", "program": "our DFT code", "energy_above_hull_meV_per_atom": 0, "magnetic_order": "ferromagnetic"}, "notes_on_the_results": {"notes": ["At Ga, a coarser mesh of k-points changes the gradient by 61%.", "By Löwdin's projections, Ga's p orbital along the axis of Vzz holds 0.87 electrons, and the two across it 0.88 each on average. These counts move charge from anions to cations, so they compare only between sites with like neighbours, and to about 0.03 electron. In our tests an imbalance of under 0.2 electron followed the gradient poorly.", "The gradient at Ni1 and Ni2 is less sure than the known error says. In our repeats of gradients over 0.3 × 10²¹ V/m² that passed our other checks, our DFT code's and VASP's sizes differed by over a quarter at 17 of 48 sites of Ni and 12 of 44 of Ir, against 4% of all others.", "At Ni1, Ni2 and Ge, a coarser mesh of k-points may change the gradient by up to a quarter, or by 0.04 × 10²¹ V/m² where it is small.", "At Ga the asymmetry comes out as 0.00, with Vzz along c, and 69Ga's coupling and highest NQR line as 0.035 and 0.018 MHz. Only Vzz is given as a value, and it shows only that the gradient is near zero, since in a metal so small a one may be mostly the k-mesh's noise.", "The remaining notes are on the crystal's structure and ground state.", "DFT often gives a metal weak moments that the real one lacks, so this one's may not be real."]}, "run_times": {"this_property": ["Our DFT code, r²SCAN single point with electric field gradients, 2 runs (8 atoms, spin-polarised): 34 s (2,106 k-points) and 68 s (4,096 k-points) on 16 vCPUs (AMD EPYC).", "Our DFT code, r²SCAN single point (8 atoms, 980 k-points, spin-polarised): 67 s on 4 vCPUs (AMD EPYC).", "Together these used 32 vCPU-minutes."]}}